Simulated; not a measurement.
{"formula": "InGa3O6", "space_group": "Cm", "property": "vacancy", "of": {"defect": "In vacancy", "charge": 0}, "method": {"name": "r²SCAN supercell, relaxed in a fixed cell", "program": "dft", "known_error": "In 25 pure metals the vacancy's energy was 0.3 eV from the measured one on average and up to 1.1 eV off, and five vacancies other than O's in compounds with a gap were 0.2 to 1.1 eV too low; no alloy or metallic compound was checked, and of magnetic compounds only two oxides, whose O vacancies were 0.3 and 0.9 eV too high."}, "notes": ["Those differ slightly, which adds to the error of any difference between the runs, and can by itself fail a check.", "Only the neutral defect was calculated, though in a crystal with a gap a charged one may cost less.", "The remaining notes are on the crystal's structure and ground state.", "The gap of an oxide of Zn, Cd, In or tetravalent Sn in r²SCAN is often half the real one."], "caution": "The crystal's structure or ground state is in some doubt; see the notes after the results.", "structure": {"cell": {"a": 11.506, "b": 3.174, "c": 6.763, "beta": 109.02}, "sites": [["In", "2a", 0, 0, 0], ["Ga", "2a", 0.2506, 0, 0.656], ["Ga", "2a", 0.4943, 0, 0.5226], ["Ga", "2a", 0.7876, 0, 0.2452], ["O", "2a", 0.3602, 0, 0.9164], ["O", "2a", 0.3065, 0, 0.4133], ["O", "2a", 0.6669, 0, 0.5822], ["O", "2a", 0.6329, 0, 0.074], ["O", "2a", 0.9572, 0, 0.291], ["O", "2a", 0.9924, 0, 0.6826]], "relaxed_in": "r²SCAN", "starting_structure": "a calculated one from the Alexandria database"}, "values": {"formation_energy_with_its_atom_put_in_its_element_eV": null, "element_as": null, "change_of_net_moment_muB": null}, "ground_state": {"method": "r²SCAN", "program": "dft", "energy_above_hull_meV_per_atom": 96, "magnetic_order": "none"}, "notes_on_the_results": {"notes": ["Its energy isn't settled. Of the 53 atoms over 5.1 Å away, it moves 2 by more than the 0.5 Å that is allowed. The largest such move is O's 0.54 Å, so the supercell may be too small for it, or the crystal unstable. In a supercell of 100 atoms that repeats every 10.8 Å, the calculation gave 7.27 eV for the vacancy, against tetragonal In (space group I4/mmm). Relaxed again without the vacancy, the supercell stays 0.13 eV above the undistorted crystal, so the vacancy is set against the undistorted one, with only 0.05 eV taken off for that. The cell's net moment changed by 1.00 μB. A lone vacancy's energy in this crystal may be very different, so nothing here counts as a value. A learned potential (PET-OMat) gave DFT its first guess. Four further starting structures for DFT had a new bond between two of the vacancy's anions. One of those gave the lowest form.", "The remaining notes are on the crystal's structure and ground state.", "The crystal's relaxation moved far from the starting structure."]}, "run_times": {"this_property": ["The learned potential PET-OMat, relaxations of a supercell with a vacancy (99 atoms, 1 defect position): 2.1 min on 16 vCPUs (Intel Xeon).", "r²SCAN relaxation in a fixed cell, 13 runs (9 k-points): from 89 s (99 atoms, 7 steps) to 6.8 min (99 atoms, spin-polarised, 16 steps) on 16 vCPUs (AMD EPYC), summing to 45 min.", "r²SCAN single point, 18 runs: from 57 s (100 atoms, 18 k-points) to 2.4 min (99 atoms, 18 k-points, spin-polarised) on 16 vCPUs (AMD EPYC), summing to 28 min.", "r²SCAN single point, 2 runs (10 atoms): 10 s (90 k-points) and 11 s (180 k-points) on 4 vCPUs (AMD EPYC).", "r²SCAN single point (99 atoms, 9 k-points, spin-polarised): 3.4 min on 16 vCPUs (AMD EPYC).", "Together these used 21 vCPU-hours.", "Its runs, timed or not, include those on the perfect crystal, but not any shared ones behind its element's energy."]}}